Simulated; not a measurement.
{"formula": "La3Ga4Ge2", "space_group": "C2/m", "property": "Bader charges", "method": {"name": "r²SCAN, with Bader's analysis of the density", "program": "our DFT code", "known_error": "In our tests on over 100 crystals, our DFT code's and VASP's mean charges of an element differed by 0.01 e in the median, and by about 0.3 e at most, in perchlorates, where our DFT code's match a calculation with all the electrons."}, "notes": ["Sites are numbered by element in the order of the structure's list, and are given only where an element's atoms differ by 0.05 e or more.", "A Bader charge is not an oxidation state: in a salt it's usually smaller, and in an alloy it also counts how the atoms share the space.", "Our own script averages the atoms' charges, and gives any maximum of the density on a bond between two like atoms of a non-metal or metalloid to those atoms.", "Electrons between the atoms, as in an electride, count as an atom's unless the density has a maximum there."], "structure": {"cell": {"a": 11.658, "b": 4.246, "c": 8.635, "beta": 97.41}, "sites": [["La", "2a", 0, 0, 0], ["La", "4i", 0.3325, 0, 0.3332], ["Ga", "4i", 0.0348, 0, 0.3711], ["Ga", "4i", 0.2884, 0, 0.9583], ["Ge", "4i", 0.3756, 0, 0.7095]], "relaxed_in": "r²SCAN", "starting_structure": "a calculated one from the Alexandria database"}, "values": {"mean_charges_e": {"La": 1.41, "Ga": -0.55, "Ge": -1.03}, "charges_of_unlike_sites_e": {"Ga1": -0.5, "Ga2": -0.59}, "mean_basin_volumes_Å3": {"La": 24.0, "Ga": 22.0, "Ge": 25.9}}, "ground_state": {"method": "r²SCAN", "program": "our DFT code", "energy_above_hull_meV_per_atom": 0, "magnetic_order": "none"}, "run_times": {"this_property": ["Our DFT code, r²SCAN single point with Bader charges (9 atoms, 432 k-points): 14 s on 16 vCPUs (AMD EPYC)."]}}